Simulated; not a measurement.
{"formula": "La2NiPaS5", "space_group": "Cmc2_1", "property": "Bader charges", "method": {"name": "r²SCAN, with Bader's analysis of the density", "program": "our DFT code", "known_error": "In our tests on over 100 crystals, our DFT code's and VASP's mean charges of an element differed by 0.01 e in the median, and by about 0.3 e at most, in perchlorates, where our DFT code's match a calculation with all the electrons."}, "notes": ["Sites are numbered by element in the order of the structure's list, and are given only where an element's atoms differ by 0.05 e or more.", "A Bader charge is not an oxidation state: in a salt it's usually smaller, and in an alloy it also counts how the atoms share the space.", "Our own script averages the atoms' charges, and gives any maximum of the density on a bond between two like atoms of a non-metal or metalloid to those atoms.", "Electrons between the atoms, as in an electride, count as an atom's unless the density has a maximum there.", "The values leave out spin–orbit coupling.", "The remaining notes are on the crystal's structure and ground state.", "Few compounds of Pa have been made, so a missing competing phase is likelier than usual.", "A partly filled 5f shell has several states in r²SCAN, and a calculation can end in one that is up to 0.1 eV per atom above the lowest, with another gap and another ranking of the magnetic orders. In our tests, r²SCAN's volumes for metals with moments on uranium, plutonium or americium ran from 6% too small to 15% too large.", "The ground state's moments on protactinium are the spins alone, without the orbital moments that spin–orbit coupling brings. The real moments on protactinium, and their order, may be quite different, and in many such metals they vanish.", "DFT can miss strong correlation in the 5f bands of protactinium, so the real states at the Fermi level may be quite different.", "r²SCAN can give a metal moments that are too large, or that the real one lacks, and can choose the wrong order."], "caution": "The crystal's structure or ground state is in some doubt; see the notes after the results.", "values": {"mean_charges_e": {"La": 1.85, "Ni": 0.23, "Pa": 2.07, "S": -1.2}, "charges_of_unlike_sites_e": {"S1": -1.05, "S2": -1.27, "S3": -1.22, "S4": -1.28, "S5": -1.19}, "mean_basin_volumes_Å3": {"La": 20.6, "Ni": 12.8, "Pa": 19.8, "S": 24.7}}, "structure": {"cell": {"a": 3.897, "b": 16.564, "c": 12.227}, "sites": [["La", "4a", 0, 0.1151, 0], ["La", "4a", 0, 0.1157, 0.3494], ["Ni", "4a", 0, 0.4416, 0.0708], ["Pa", "4a", 0, 0.1757, 0.6758], ["S", "4a", 0, 0.018, 0.6587], ["S", "4a", 0, 0.3039, 0.3358], ["S", "4a", 0, 0.3134, 0.0178], ["S", "4a", 0, 0.3414, 0.6737], ["S", "4a", 0, 0.4956, 0.4082]], "relaxed_in": "r²SCAN", "starting_structure": "a calculated one from the Alexandria database"}, "ground_state": {"method": "r²SCAN", "program": "our DFT code", "energy_above_hull_meV_per_atom": 81, "magnetic_order": "antiferromagnetic"}, "notes_on_the_results": {"notes": ["The remaining notes are on the crystal's structure and ground state.", "The ground state's bands, in r²SCAN, touch or overlap only slightly, and that functional can close a real gap.", "Spin–orbit coupling takes the ground state's density of states at the Fermi level from 0.14 to 0.27 per eV per atom."]}, "run_times": {"this_property": ["Our DFT code, r²SCAN single point with Bader charges (18 atoms, 240 k-points, spin-polarised): 6.3 min on 16 vCPUs (Intel Xeon)."]}}